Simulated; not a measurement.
{"formula": "Bi2ZnS4", "space_group": "C2/m", "property": "refractive index and optical absorption", "method": {"name": "r²SCAN by independent particles, moved to HSE06's gap, without excitons, local fields, phonons or spin–orbit coupling", "program": "dft", "known_error": "In our tests on 54 crystals with direct gaps over 1.2 eV, it missed the refractive index measured below the gap by 3% on average, while Abbe numbers were about a quarter too high, and absorption near the edge was often only half the measured."}, "notes": ["If p, d or f levels of Bi form a band edge, spin–orbit coupling mixes them, which can brighten a weak or forbidden transition, though not one that parity forbids, and can shrink the spread between polarisations.", "The onsets share the error of HSE06's gap. In our tests on 56 compounds of Tl, Pb or Bi, HSE06 without spin–orbit coupling missed the measured gap by 0.5 eV on average, and was usually too wide.", "Coordinates of k are in the reciprocal axes of the conventional cell.", "The remaining notes are on the crystal's structure and ground state.", "Without spin–orbit coupling, the gap in r²SCAN of a compound of Pb, Bi or Po can be far wider than the real one, as it is in PbTe and Bi₂Te₃.", "With spin–orbit coupling a gap in r²SCAN is usually too narrow, so it needn't be nearer the real one than the gap without."], "caution": "Some of these results are doubtful; see the notes after them.", "values": {"refractive_index_at_long_wavelengths": 3.17, "electronic_permittivity": 10.0, "refractive_index_at_589_nm": 3.66, "refractive_index_at_589_nm_by_polarisation": {"nearly perpendicular to the ab plane": 3.44, "at 5° from a": 3.69, "along b": 3.85}, "birefringence_at_long_wavelengths": 0.299, "birefringence_at_589_nm": 0.407, "abbe_number": null, "onset_of_direct_absorption_at_1_per_μm_eV": 2.29, "onset_above_band_gap_eV": 0.24, "onset_of_direct_absorption_at_10_per_μm_eV": 2.73, "direct_absorption_at_589_nm_per_μm": 0, "efficiency_of_an_ideal_solar_cell_0.5_μm_thick_by_direct_absorption_percent": 15.4}, "structure": {"cell": {"a": 12.78, "b": 3.99, "c": 14.508, "beta": 115.72}, "sites": [["Bi", "4i", 0.2229, 0, 0.3714], ["Bi", "4i", 0.3514, 0, 0.136], ["Zn", "2a", 0, 0, 0], ["Zn", "2c", 0, 0, 0.5], ["S", "4i", 0.0097, 0, 0.1622], ["S", "4i", 0.153, 0, 0.6661], ["S", "4i", 0.335, 0, 0.9515], ["S", "4i", 0.3935, 0, 0.5573]], "relaxed_in": "r²SCAN", "starting_structure": "a calculated one from the Open Quantum Materials Database"}, "ground_state": {"method": "r²SCAN", "program": "dft", "energy_above_hull_meV_per_atom": 68, "magnetic_order": "none"}, "notes_on_the_results": {"notes": ["Every transition is moved up by 0.36 eV, which makes the least direct gap 2.15 eV, as in HSE06. The band gap in HSE06 is 2.04 eV, and without phonons nothing is absorbed between the two.", "The transition across r²SCAN's least direct gap, at a point near k = (0.76, 0, −0.05), is weak: its Kane energy 2|p|²/m is 0.57 eV, as a mean over polarisations. The first transition at that point whose mean Kane energy is 1 eV or more lies 0.73 eV higher.", "Some polarisation reaches 1 per μm at 2.18 eV, and at 2.52 eV all of them do, a spread of 0.33 eV. The first polarisation lies at 29° from a and the last along b, 90° apart.", "Up to 9 eV, the mean ε₂, smoothed by 0.1 eV, has a peak of 21 at 4.1 eV.", "The mean index rises by 0.5631 from 656 to 486 nm, for an Abbe number of 4.7, which doesn't count, since the crystal absorbs at or near those wavelengths.", "Sunlight (AM1.5G) offers 13.6 mA/cm² above the band gap of 2.04 eV, of which a film 500 nm thick on a mirror, with no reflection at its front, absorbs 9.6 by direct transitions. With only the radiative loss of a perfect absorber with that gap, a film's efficiency would be 15.4%.", "Spin–orbit coupling, which is left out, narrows the least direct gap by 0.45 eV, and may move the onsets by as much. The absorption at 589 nm could then be much stronger. A solar cell's efficiency could be far from this one."]}, "run_times": {"this_property": ["HSE06 single point with band energies (14 atoms, 36 k-points, bands at 11 k-points): 28 s on 16 vCPUs (AMD EPYC).", "r²SCAN single point with independent-particle optics (14 atoms, 64 k-points, 128 bands, k·p interpolation between the k-points): 74 s on 4 vCPUs (AMD EPYC).", "r²SCAN single point with independent-particle optics (14 atoms, 64 k-points, 1 k-point for the optics, 25 empty bands): 29 s on 4 vCPUs (AMD EPYC).", "Together these used 14 vCPU-minutes."]}}